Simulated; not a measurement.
{"formula": "MgAu2Sn", "space_group": "Pm", "property": "Mössbauer parameters", "of": {"nucleus": "197Au"}, "method": {"name": "r²SCAN", "program": "dft", "known_error": "Those of linear gold(I) were 11 to 38% too small, and those of square-planar gold(III) up to 1.9 mm/s off, most of all where the measured one is near zero."}, "notes": ["Spin–orbit coupling is left out, which can move the gradients at and beside Au and Sn. In our tests it moved some heavy elements' by next to nothing, and Bi's in Bi₂Se₃ by over half.", "The line was fitted to shifts from −1.47 to +2.45 mm/s, so one outside that range may be further off."], "structure": {"cell": {"a": 3.531, "b": 4.293, "c": 5.579, "beta": 107.29}, "sites": [["Mg", "1a", 0, 0, 0], ["Au", "1a", 0.2652, 0, 0.537], ["Au", "1b", 0.4515, 0.5, 0.8886], ["Sn", "1b", 0.7058, 0.5, 0.4005]], "relaxed_in": "r²SCAN", "starting_structure": "a calculated one from the Alexandria database"}, "values": {"sites": {"Au1": {"isomer_shift_mm_per_s": null, "quadrupole_splitting_mm_per_s": 1.74, "Vzz_1e21_V_per_m2": 16.4, "asymmetry": 0.08, "Vzz_axis": "at 89° to its shortest bond (to Au)"}, "Au2": {"isomer_shift_mm_per_s": null, "quadrupole_splitting_mm_per_s": 2.38, "Vzz_1e21_V_per_m2": 22.0, "asymmetry": 0.36, "Vzz_axis": "along a"}}}, "ground_state": {"method": "r²SCAN", "program": "dft", "energy_above_hull_meV_per_atom": 73, "magnetic_order": "none"}, "notes_on_the_results": {"notes": ["The parameters are for atoms at rest. Velocities are for the γ ray of 77.3 keV. The splitting has the sign of eQVzz, for the ground level's tabulated quadrupole moment Q of +547 mb (Stone, IAEA, INDC(NDS)-0833, 2021). A site's number counts its element's sites in the structure's order.", "At Au1 the isomer shift comes out as +3.75 mm/s.", "At Au2 the isomer shift comes out as +4.13 mm/s.", "By Löwdin's projections in the DFT code, Au1's d orbitals hold 9.69 electrons, and dxy + dx²−y² − (dxz + dyz)/2 − dz² is −0.02, with z along the axis of Vzz; Au2's d orbitals hold 9.76 electrons, and dxy + dx²−y² − (dxz + dyz)/2 − dz² is −0.04, with z along the axis of Vzz. These counts move charge from anions to cations, so they compare only between sites with like neighbours, and to about 0.03 electron. A positive imbalance makes Vzz more positive, but uneven p orbitals, which aren't counted, often outweigh it.", "The isomer shift is against a source in Pt, from the density at the nucleus by a straight line that is fitted to the measured shifts of 12 sites. It misses those by nearly a fifth of their range, so the shift isn't given as a value.", "The remaining notes are on the crystal's structure and ground state.", "Another structure of this formula, one from Alexandria in space group Cmcm, lies 6 meV per atom below the crystal."]}, "run_times": {"this_property": ["r²SCAN single point with electric field gradients (4 atoms, 11,934 k-points): 75 s on 16 vCPUs (Intel Xeon).", "r²SCAN single point with electric field gradients on a coarser k-mesh as a check (4 atoms, 4,784 k-points): 3.9 min on 4 vCPUs (Intel Xeon).", "r²SCAN single point (4 atoms, 2,574 k-points): 36 s on 16 vCPUs (Intel Xeon).", "Together these used 45 vCPU-minutes."]}}